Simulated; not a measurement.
{"formula": "AgCd2GaSe4", "space_group": "I-42m", "property": "point defect", "of": {"defect": "interstitial H"}, "method": {"name": "r²SCAN+rVV10 supercell at one k-point, searched from several starting structures in PBEsol, corrected for its size, and set against HSE06's band edges", "program": "VASP 6.6.1, with our DFT code for the band edges and the permittivity, and pydefect 0.10.1 for the correction", "known_error": "Hydrogen's levels were 0.07 eV from measured ones on average in eight semiconductors; formation energies were 0.5 eV off for Schottky and Frenkel pairs, nearly all in halides, and a like calculation of neutral oxygen vacancies was 0.8 eV off."}, "notes": ["Charges from +1 to −1 were calculated, in a supercell of 48 atoms whose images lie 11.2 Å apart. There, at one mean-value k-point, away from Γ, VASP relaxed eleven defect structures with PBEsol, and then, with r²SCAN+rVV10, the best at each charge that the defect held. A relaxation stops, often at its first step in the second functional, once it is predicted to gain under 4 meV more in the first or 8 meV in the second, and that gain is counted. One that runs out of steps may have up to 50 meV left. The size correction (after Kumagai and Oba) uses a static permittivity of 10.1 to 10.2 by axis.", "H₂ is taken as no richer than at 1000 K and 1 bar, and all else is at 0 K.", "The remaining notes are on the crystal's structure and ground state.", "r²SCAN+rVV10 puts Cu's and Ag's filled d levels too high, so such a compound's gap is typically 0.6 to 1.1 eV too narrow, and can close."], "caution": "Some of these results are doubtful; see the notes after them.", "values": {"host_band_gap_eV": 1.44, "stable_charges": [1, -1], "further_charges_may_be_stable": true, "transition_levels": [{"charges": "+1/-1", "above_valence_band_eV": 1.35, "below_conduction_band_eV": 0.09}], "formation_energy_with_fermi_level_at_valence_band_top_eV": {"+1": 0.59, "-1": 3.29}, "formation_energy_with_fermi_level_in_mid_gap_eV": 1.31, "growth_for_these_energies": {"favours_the_defect": "most", "chemical_potentials_from_elements_at_0_K_eV": {"H": -0.71}, "in_equilibrium_with": ["H₂ gas at 1000 K and 1 bar"]}}, "structure": {"cell": {"a": 6.053, "c": 11.533}, "sites": [["Ag", "2a", 0, 0, 0], ["Cd", "4d", 0, 0.5, 0.25], ["Ga", "2b", 0, 0, 0.5], ["Se", "8i", 0.2334, 0.2334, 0.383]], "relaxed_in": "r²SCAN+rVV10", "starting_structure": "a calculated one from the Alexandria database"}, "ground_state": {"method": "r²SCAN+rVV10", "program": "our DFT code", "energy_above_hull_meV_per_atom": 2, "magnetic_order": "none"}, "notes_on_the_results": {"notes": ["Aligned by the mean electrostatic potential, HSE06's valence-band top lies 0.33 eV below r²SCAN+rVV10's, and its conduction-band bottom 0.26 eV above r²SCAN+rVV10's, whose gap is 0.85 eV with the supercell's settings. Unless it is said below, a deep level stays put while those edges move, so its depth changes by that edge's shift.", "The level (+1/−1) takes more than one electron at once, but there the charge 0 lies 0.08 eV higher by a hydrogen-like estimate, so near that a negative U isn't shown.", "At a charge of +1, it has 1 Se at 1.53 Å. At a charge of −1, it has 1 Ga at 1.56 Å, and one Ga atom has moved 1.0 Å towards it.", "The level (+1/−1) lies so near the conduction-band bottom that the charge −1 may not be stable. Only its likeliest places were calculated, so a lower one may have been missed. Only the nearest neighbours are listed, so longer bonds may be left out."]}, "run_times": {"this_property": ["Our DFT code, r²SCAN single point, 2 runs (8 atoms): 9 s (75 k-points) and 14 s (200 k-points) on 4 vCPUs (AMD EPYC).", "Our DFT code, r²SCAN single point with band energies, 3 runs (8 atoms, 5×5×5 k-mesh): from 10 s (bands at 3 k-points) to 25 s (bands at 70 k-points) on 4 vCPUs (AMD EPYC), summing to 47 s.", "Our DFT code, HSE06 single point with band energies (8 atoms, 75 k-points, bands at 1 k-point): 47 s on 16 vCPUs (AMD EPYC).", "Our DFT code, r²SCAN DFPT Γ-point phonons, permittivity and Born charges with their ground state (8 atoms, 5×5×5 k-mesh, further k-points of its own for the field's response): 67 s on 16 vCPUs (AMD EPYC).", "pydefect, finite-size charge corrections, 12 runs: 2 to 3 s each on 4 vCPUs (AMD EPYC), summing to 27 s.", "Its runs, timed or not, include those on the perfect crystal, and any on an element, but not those behind its hull of competing phases."]}}